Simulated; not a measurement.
{"formula": "Mn2VSbO6", "space_group": "P2_1/c", "property": "dielectric response", "method": {"name": "r²SCAN+U (U = 1.7 eV on Mn and 1 eV on V) finite displacements for the vibrations and the Born charges, by forces and Berry phases, and HSE06 perturbation theory for the electronic permittivity, at 0 K, in its magnetic order", "program": "dft", "known_error": "In our tests of this method on magnetic insulators in which HSE06 gave a value, most of them with a U, the electronic permittivity was typically 5% from the measured one (12 crystals, whose mean errors reached 10%), and the static one typically 7% (15, many measured at room temperature, whose mean errors reached 21%)."}, "notes": ["The indices and the reflectance, at normal incidence, hold well below the gap and above the vibrations, and the polarisability is by Clausius and Mossotti's relation. A single permittivity is a mean over directions, and the single index and the reflectance follow from the mean electronic permittivity. The principal indices are listed lowest first, and the birefringence is their spread.", "Tensors have x along a and y in the plane of a and b, and a Born tensor is that of the atom at its site's listed position, with a row for each direction of the field. An element's sites are numbered in the structure's order.", "The listed frequencies are harmonic, at Γ and transverse, with each degenerate set given once. Stability away from Γ wasn't calculated.", "The values leave out spin–orbit coupling.", "The remaining notes are on the crystal's structure and ground state.", "In our tests on oxides, the gap in r²SCAN with a U missed measured ones by 0.5 eV on average, and was about as often too wide as too narrow.", "r²SCAN+U can choose the wrong magnetic order, or give one to a crystal that really has none."], "caution": "Some of these results are doubtful; see the notes after them.", "values": {"static_permittivity": 23.5, "electronic_permittivity": 4.48, "ionic_permittivity": 19.0, "refractive_index": 2.12, "principal_refractive_indices": [2.085, 2.13, 2.132], "birefringence": 0.047, "reflectance_below_the_gap": 0.128, "electronic_polarisability_Å3_per_formula_unit": 13.9, "static_permittivity_tensor": [[18.0, 0, -1.9], [0, 17.5, 0], [-1.9, 0, 35.0]], "electronic_permittivity_tensor": [[4.53, 0, -0.06], [0, 4.54, 0], [-0.06, 0, 4.37]], "born_charges_e": [{"site": "Mn", "mean": 2.45, "tensor": [[2.48, 0.11, -0.04], [0.17, 2.48, -0.03], [-0.04, 0.05, 2.39]]}, {"site": "V", "mean": 3.79, "tensor": [[3.96, 0.37, -0.79], [-0.14, 4.27, 0.23], [-0.08, 0.33, 3.15]]}, {"site": "Sb", "mean": 5.09, "tensor": [[5.2, 0.36, 0.47], [-0.26, 5.21, -0.14], [-0.28, -0.18, 4.85]]}, {"site": "O1", "mean": -2.37, "tensor": [[-2.47, 0.65, 0.16], [0.69, -2.83, -0.17], [0.15, -0.14, -1.81]]}, {"site": "O2", "mean": -2.35, "tensor": [[-2.62, -0.62, 0.11], [-0.66, -2.62, 0.02], [0.09, -0.04, -1.79]]}, {"site": "O3", "mean": -2.17, "tensor": [[-1.96, 0.13, -0.08], [0.25, -1.76, -0.01], [-0.03, 0.03, -2.78]]}], "infrared_active_frequencies_cm-1": [74, 99, 137, 138, 159, 172, 183, 190, 199, 215, 238, 255, 265, 281, 299, 316, 317, 325, 332, 353, 402, 408, 426, 452, 452, 473, 550, 574, 582, 596, 602, 636, 646], "permittivity_that_each_adds": [7.15, 0.47, 0.29, 1.16, 0.22, 0.73, 0.0, 1.12, 0.25, 0.02, 0.1, 1.29, 0.46, 0.0, 0.03, 1.54, 0.18, 0.16, 0.01, 0.63, 0.73, 0.12, 0.95, 0.05, 0.45, 0.0, 0.03, 0.04, 0.15, 0.07, 0.41, 0.0, 0.22], "other_optical_frequencies_cm-1": [125, 137, 153, 170, 175, 202, 213, 250, 268, 271, 317, 340, 406, 422, 463, 469, 475, 501, 516, 553, 554, 640, 711, 719], "highest_polar_longitudinal_frequency_cm-1": 751}, "structure": {"cell": {"a": 5.228, "b": 5.379, "c": 9.242, "beta": 123.56}, "sites": [["Mn", "4e", 0.2328, 0.0488, 0.7454], ["V", "2a", 0, 0, 0], ["Sb", "2d", 0.5, 0, 0.5], ["O", "4e", 0.1294, 0.1905, 0.4413], ["O", "4e", 0.2426, 0.6954, 0.4304], ["O", "4e", 0.3784, 0.06, 0.2567]], "relaxed_in": "r²SCAN+U (U = 1.7 eV on Mn and 1 eV on V)", "starting_structure": "a calculated one from the Open Quantum Materials Database"}, "ground_state": {"method": "r²SCAN+U", "program": "dft", "energy_above_hull_meV_per_atom": 35, "magnetic_order": "antiferromagnetic"}, "notes_on_the_results": {"notes": ["Perturbation theory here doesn't take r²SCAN with spin, so the electronic permittivity is HSE06's, on the same structure. The field's k-mesh was a little too coarse. So HSE06's response is corrected by half of the change that PBEsol+U shows from that mesh to a converged one, since HSE06's electronic permittivity changed by about that share in our tests. Uncorrected, the mean electronic permittivity is 4.45.", "Of the 19.0 that the ions add to the mean permittivity, 7.15 comes from the vibration at 74 cm⁻¹ (kinetic energy 53% O, 24% Sb and 18% Mn) and 1.54 from that at 316 cm⁻¹ (41% O, 37% V and 16% Mn). The polar vibrations' mean frequency, weighted by what each adds and taken over inverse squares, is 110 cm⁻¹.", "The lowest optical vibration's kinetic energy is 53% O, 24% Sb and 18% Mn, and the highest one's 100% O.", "The structure's symmetry forbids piezoelectricity.", "For comparison, the crystal was relaxed again and calculated wholly in PBEsol, with a U of 3.9 eV on Mn and 2.4 eV on V. Its volume there is the same. That gives a mean electronic permittivity of 5.42 and a static one of 29.2, with the lowest vibration at 62 cm⁻¹. That relaxation, and any run in PBEsol with phonons or Berry phases, count in this record's times, but not in its values."]}, "run_times": {"this_property": ["r²SCAN+U finite-difference Γ-point phonons with their ground state (40 atoms, 36 k-points, spin-polarised): 71 min on 16 vCPUs (AMD EPYC).", "r²SCAN+U single point with Berry-phase polarisation, 31 runs (40 atoms, 72 k-points, spin-polarised): 3.5 to 9.6 min each on 16 vCPUs (AMD EPYC), summing to 3.9 h.", "HSE06 single point (40 atoms, 12 k-points, spin-polarised): 11 min on 16 vCPUs (AMD EPYC).", "HSE06 DFPT permittivity and Born charges with their ground state (40 atoms, 12 k-points, spin-polarised): 50 min on 32 vCPUs (AMD EPYC).", "PBEsol+U single point, 2 runs (40 atoms, 24 k-points, spin-polarised): 40 to 74 s each on 4 vCPUs.", "PBEsol+U single point, 2 runs (40 atoms, 96 k-points, spin-polarised): 29 s each on 16 vCPUs (AMD EPYC).", "PBEsol+U search for the lowest filling of the orbitals (40 atoms, 9 k-points, spin-polarised, light settings): 10 min on 4 vCPUs (Intel Xeon).", "PBEsol+U single point with band energies, 6 runs (40 atoms, 96 k-points, spin-polarised): from 28 s (bands at 9 k-points) to 57 s (bands at 72 k-points) on 16 vCPUs (AMD EPYC), summing to 4.2 min.", "PBEsol+U DFPT permittivity and Born charges with their ground state, 2 runs (40 atoms, spin-polarised): 5.1 min (12 k-points) and 13 min (36 k-points, 96-point k-mesh for the field's response in a reduced basis) on 16 vCPUs (AMD EPYC).", "PBEsol+U relaxation (40 atoms, 24 k-points, spin-polarised, 8 steps): 26 s on 16 vCPUs (AMD EPYC).", "PBEsol+U DFPT Γ-point phonons, permittivity and Born charges with their ground state (40 atoms, 36 k-points, 96-point k-mesh for the field's response in a reduced basis, spin-polarised): 3.3 h on 16 vCPUs (AMD EPYC).", "Together these used 172 vCPU-hours."]}}